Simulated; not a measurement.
{"material": "amorphous Si₁O₁.₄₅N₀.₃₆ on InAs", "family": "amorphous insulators on silicon, germanium and other cubic channels", "design": {"channel": "InAs", "host": "Si", "guest": null, "share": 0.5, "nitrogen": 0.2}, "what": "one periodic stack of amorphous Si₁O₁.₄₅N₀.₃₆ and InAs(001), with two interfaces", "formula": "In48As40N26O101Si64", "method": "A stack is periodic, with two abrupt interfaces on InAs(001), and has no native oxide, interlayer, hydrogen or fixed charge. Both of the channel's faces end in In. The insulator has just enough extra anions to take the electrons of the faces' cut bonds. The insulator was melted and quenched between the faces by the learned potential PET-MAD, with every mass set to 25 u, under restraints that keep the channel whole, its back bonds free of anions, the anions apart and the film unpolarised. Then r²SCAN relaxed it for up to about eight steps at one k-point, with the channel's inner planes held, and lined up the two sides by the potentials at their atoms. The insulator's edges are medians over 6 cells of the glass alone, which PET-MAD quenched and r²SCAN relaxed. They are from PBE0 with 1/ε∞ of exact exchange, in one snapshot of PET-MAD's zero-point and 300 K vibrations. The channel's edges are HSE06's at r²SCAN's lattice, with the valence edge raised as spin–orbit coupling raises r²SCAN's. The code is our DFT code, but for the channel's lattice and spin–orbit shift and the glass's ε∞, which are VASP's.", "check_against_measurements": {"summary": "This method failed its check, against internal photoemission from one group on 12 channels and photoemission from seven groups on silicon. Between channels, a change in the insulator's conduction edge over the channel's valence edge was 0.68 eV off (root mean square), where 0.5 was allowed and predicting no change gives 0.70. A change of insulator was 0.69 eV off for electrons, against 0.64, and 0.87 for holes, against 0.92. Without silica, both were about twice as far off as predicting no change. Against internal photoemission, the conduction edges of insulators other than silica lay 0.5 eV too low on silicon, on average, and 0.5 eV too high on germanium. Barriers for holes were 0.7 eV too high on average, and Al₂O₃'s and HfO₂'s on silicon 0.9 to 2.3 eV too high. Nine of the alloy channels weren't compared, SiGe among them. The channel's gap, which the barrier for electrons subtracts, is unchecked, as are the density, the permittivity and the bonds.", "properties": {}}, "caveats": ["The potential feels no long-range field, and it sets where the ions near the interface end up, and so the interface's dipole. Melting eight pairs again in r²SCAN moved their mean barriers by up to 0.7 eV, and the standard errors leave that out.", "A stack has a gap if r²SCAN gives it over 0.3 eV at its one k-point. The others are averaged in, and the mean is unsound if they are the majority.", "By our own rule, a cell is partly crystallised if its cations' strongest Bragg peak is over half a perfect crystal's. Glassy ones have 0.15 to 0.4 of it, and some lie between.", "The hybrid's gaps of these glasses can miss those of real films by about 2 eV either way. Silica's is 9.9 eV against a measured 8.9 (Afanas'ev and Stesmans, 2000)."], "this_stack": {"electron_barrier_ev": 5.318, "hole_barrier_ev": 1.844, "r2scan_gap_at_one_k_point_ev": 0.08}, "mean_of_all_stacks": {"electron_barrier_ev": 4.679, "hole_barrier_ev": 2.483, "percent_with_a_gap": 50.0}, "partly_crystallised": false, "strongest_bragg_peak_of_the_cations": 0.157, "mean_atom_of_the_channel_faces": {"bonds_to_insulator_anions": 2.125, "bonds_to_insulator_cations": 0.312, "bonds_along_the_face": 0.0, "share_with_under_four_bonds": 0.188}, "largest_force_left_ev_angstrom": 0.053, "quench_ps": 13.8, "structure_from_learned_potential": {"lattice_angstrom": [[12.219, 0.0, 0.0], [0.0, 12.219, 0.0], [0.0, 0.0, 35.985]], "sites_fractional": [["In", 0.9595, 0.0037, 0.4288], ["In", 0.2471, 0.2524, 0.4095], ["In", 0.0029, 0.506, 0.422], ["In", 0.1995, 0.7142, 0.4319], ["In", 0.5461, 0.0313, 0.4129], ["In", 0.7903, 0.2787, 0.426], ["In", 0.5436, 0.5407, 0.4235], ["In", 0.7626, 0.7566, 0.422], ["As", 0.1169, 0.3819, 0.3769], ["As", 0.3845, 0.1235, 0.3778], ["As", 0.1107, 0.8786, 0.3897], ["As", 0.3678, 0.6273, 0.3872], ["As", 0.6346, 0.3809, 0.3857], ["As", 0.8658, 0.1284, 0.378], ["As", 0.6209, 0.8618, 0.379], ["As", 0.8861, 0.6362, 0.378], ["In", 0.9955, 0.2447, 0.3369], ["In", 0.2413, 0.9909, 0.3409], ["In", 0.0075, 0.7622, 0.3383], ["In", 0.2574, 0.5067, 0.3389], ["In", 0.5094, 0.2604, 0.3385], ["In", 0.7471, 0.9954, 0.3377], ["In", 0.4866, 0.7407, 0.3387], ["In", 0.7552, 0.5062, 0.3396], ["As", 0.125, 0.125, 0.2971], ["As", 0.375, 0.375, 0.2971], ["As", 0.125, 0.625, 0.2971], ["As", 0.375, 0.875, 0.2971], ["As", 0.625, 0.125, 0.2971], ["As", 0.875, 0.375, 0.2971], ["As", 0.625, 0.625, 0.2971], ["As", 0.875, 0.875, 0.2971], ["In", 0.0, 0.0, 0.2547], ["In", 0.25, 0.25, 0.2547], ["In", 0.0, 0.5, 0.2547], ["In", 0.25, 0.75, 0.2547], ["In", 0.5, 0.0, 0.2547], ["In", 0.75, 0.25, 0.2547], ["In", 0.5, 0.5, 0.2547], ["In", 0.75, 0.75, 0.2547], ["As", 0.125, 0.375, 0.2122], ["As", 0.375, 0.125, 0.2122], ["As", 0.125, 0.875, 0.2122], ["As", 0.375, 0.625, 0.2122], ["As", 0.625, 0.375, 0.2122], ["As", 0.875, 0.125, 0.2122], ["As", 0.625, 0.875, 0.2122], ["As", 0.875, 0.625, 0.2122], ["In", 0.0, 0.25, 0.1698], ["In", 0.25, 0.0, 0.1698], ["In", 0.0, 0.75, 0.1698], ["In", 0.25, 0.5, 0.1698], ["In", 0.5, 0.25, 0.1698], ["In", 0.75, 0.0, 0.1698], ["In", 0.5, 0.75, 0.1698], ["In", 0.75, 0.5, 0.1698], ["As", 0.125, 0.125, 0.1273], ["As", 0.375, 0.375, 0.1273], ["As", 0.125, 0.625, 0.1273], ["As", 0.375, 0.875, 0.1273], ["As", 0.625, 0.125, 0.1273], ["As", 0.875, 0.375, 0.1273], ["As", 0.625, 0.625, 0.1273], ["As", 0.875, 0.875, 0.1273], ["In", 0.9923, 0.0095, 0.0853], ["In", 0.252, 0.2501, 0.0856], ["In", 0.0059, 0.4908, 0.0851], ["In", 0.2602, 0.7464, 0.0859], ["In", 0.5075, 0.9877, 0.0868], ["In", 0.7599, 0.2458, 0.0831], ["In", 0.4988, 0.5006, 0.0867], ["In", 0.7524, 0.7481, 0.0832], ["As", 0.1502, 0.3889, 0.0384], ["As", 0.3643, 0.1011, 0.0494], ["As", 0.1327, 0.8819, 0.0486], ["As", 0.3934, 0.6322, 0.0418], ["As", 0.6227, 0.3772, 0.0446], ["As", 0.9028, 0.1447, 0.0373], ["As", 0.6284, 0.8745, 0.0387], ["As", 0.8761, 0.6081, 0.0443], ["In", 0.0896, 0.2569, 0.9865], ["In", 0.246, 0.9871, 0.9988], ["In", 0.0073, 0.7491, 0.0136], ["In", 0.2489, 0.5447, 0.9972], ["In", 0.5086, 0.2164, 0.0181], ["In", 0.7646, 0.0134, 0.0049], ["In", 0.5419, 0.7198, 0.9947], ["In", 0.754, 0.4869, 0.9995], ["Si", 0.9244, 0.7624, 0.7553], ["N", 0.7891, 0.0214, 0.7321], ["O", 0.5799, 0.6833, 0.594], ["O", 0.6962, 0.2594, 0.4934], ["O", 0.741, 0.5995, 0.8285], ["N", 0.8759, 0.8679, 0.7824], ["O", 0.9807, 0.0479, 0.899], ["O", 0.1681, 0.7613, 0.5887], ["O", 0.9988, 0.2833, 0.9417], ["N", 0.3144, 0.9852, 0.9464], ["O", 0.2928, 0.7883, 0.5335], ["N", 0.6851, 0.8262, 0.7061], ["O", 0.0409, 0.6651, 0.9085], ["O", 0.8532, 0.2153, 0.717], ["N", 0.8215, 0.0498, 0.807], ["O", 0.4528, 0.7392, 0.9487], ["O", 0.6401, 0.9293, 0.7807], ["O", 0.1228, 0.649, 0.9788], ["Si", 0.6237, 0.1448, 0.4894], ["Si", 0.8775, 0.8363, 0.9584], ["O", 0.7724, 0.008, 0.8852], ["Si", 0.4712, 0.8976, 0.8494], ["O", 0.7355, 0.3938, 0.7306], ["Si", 0.2356, 0.2187, 0.8705], ["Si", 0.3973, 0.0922, 0.5214], ["O", 0.928, 0.3319, 0.767], ["N", 0.6844, 0.1862, 0.8562], ["O", 0.8854, 0.6323, 0.4844], ["N", 0.5852, 0.0431, 0.6917], ["O", 0.4154, 0.3335, 0.5574], ["O", 0.338, 0.4018, 0.7244], ["O", 0.4629, 0.0579, 0.5579], ["O", 0.1156, 0.8907, 0.7086], ["Si", 0.9115, 0.0969, 0.7244], ["N", 0.163, 0.3369, 0.5274], ["O", 0.2264, 0.0531, 0.7292], ["Si", 0.1136, 0.4092, 0.8646], ["Si", 0.0166, 0.6167, 0.498], ["O", 0.2104, 0.4746, 0.8423], ["O", 0.1634, 0.9391, 0.8896], ["Si", 0.5035, 0.3988, 0.6446], ["Si", 0.495, 0.9717, 0.6627], ["Si", 0.0261, 0.3805, 0.5385], ["O", 0.431, 0.9257, 0.8074], ["Si", 0.5107, 0.661, 0.5063], ["N", 0.8973, 0.3003, 0.524], ["O", 0.0586, 0.7452, 0.7552], ["Si", 0.9417, 0.3476, 0.8116], ["O", 0.0563, 0.713, 0.5261], ["O", 0.9468, 0.6476, 0.8445], ["Si", 0.8679, 0.2882, 0.94], ["O", 0.7469, 0.4695, 0.5061], ["Si", 0.6021, 0.3915, 0.7257], ["Si", 0.8101, 0.2981, 0.7487], ["Si", 0.2964, 0.7759, 0.5785], ["O", 0.0281, 0.9666, 0.833], ["O", 0.6864, 0.0405, 0.5098], ["O", 0.0239, 0.3876, 0.583], ["Si", 0.4808, 0.9511, 0.5835], ["Si", 0.2751, 0.8999, 0.9107], ["O", 0.4934, 0.1549, 0.4957], ["Si", 0.6524, 0.061, 0.8767], ["Si", 0.2042, 0.3942, 0.7322], ["N", 0.2408, 0.7678, 0.9265], ["O", 0.8178, 0.3547, 0.9743], ["O", 0.6341, 0.1451, 0.9839], ["O", 0.4085, 0.6334, 0.7724], ["N", 0.3273, 0.1631, 0.8972], ["N", 0.1294, 0.4865, 0.6408], ["Si", 0.3997, 0.7223, 0.7394], ["O", 0.4939, 0.0697, 0.7576], ["Si", 0.8718, 0.7466, 0.6005], ["N", 0.8866, 0.0741, 0.4782], ["O", 0.5167, 0.8417, 0.6626], ["N", 0.6263, 0.6269, 0.8921], ["O", 0.5254, 0.7777, 0.8485], ["O", 0.8774, 0.6482, 0.773], ["Si", 0.7669, 0.9591, 0.7746], ["O", 0.8872, 0.4655, 0.8168], ["O", 0.1706, 0.321, 0.8914], ["O", 0.5157, 0.0122, 0.6213], ["O", 0.4811, 0.6749, 0.7056], ["O", 0.7714, 0.7656, 0.5704], ["Si", 0.0463, 0.7411, 0.5711], ["N", 0.6673, 0.102, 0.4455], ["O", 0.8794, 0.2492, 0.8328], ["Si", 0.1088, 0.7278, 0.9407], ["O", 0.8938, 0.7792, 0.712], ["O", 0.5694, 0.4279, 0.683], ["O", 0.5532, 0.2981, 0.6184], ["O", 0.3665, 0.8846, 0.5907], ["O", 0.9458, 0.2634, 0.4502], ["Si", 0.574, 0.1708, 0.944], ["O", 0.6132, 0.2795, 0.921], ["Si", 0.8598, 0.0496, 0.9157], ["Si", 0.7634, 0.016, 0.4723], ["O", 0.8167, 0.3289, 0.9008], ["Si", 0.1119, 0.1967, 0.674], ["Si", 0.1125, 0.3718, 0.6167], ["O", 0.826, 0.159, 0.938], ["O", 0.6287, 0.7049, 0.5222], ["O", 0.4558, 0.5983, 0.5418], ["O", 0.7968, 0.9416, 0.6656], ["Si", 0.753, 0.3464, 0.5236], ["Si", 0.1424, 0.7657, 0.7206], ["Si", 0.4717, 0.5275, 0.7896], ["Si", 0.7268, 0.6522, 0.9253], ["Si", 0.5139, 0.6555, 0.8648], ["N", 0.0031, 0.0421, 0.7591], ["O", 0.1903, 0.381, 0.7758], ["O", 0.7005, 0.614, 0.4487], ["O", 0.5912, 0.0698, 0.9166], ["Si", 0.2991, 0.0796, 0.6921], ["O", 0.2833, 0.2718, 0.8318], ["O", 0.4451, 0.1808, 0.9592], ["O", 0.5727, 0.9825, 0.8544], ["Si", 0.942, 0.1995, 0.49], ["O", 0.3863, 0.4339, 0.8006], ["Si", 0.8055, 0.8062, 0.6782], ["O", 0.4977, 0.5691, 0.4752], ["N", 0.5007, 0.4831, 0.6053], ["N", 0.026, 0.1011, 0.6946], ["Si", 0.7766, 0.1771, 0.8189], ["N", 0.0132, 0.818, 0.9568], ["Si", 0.3235, 0.1269, 0.9403], ["O", 0.3691, 0.9786, 0.6769], ["Si", 0.6949, 0.3021, 0.8851], ["Si", 0.5085, 0.9425, 0.7713], ["Si", 0.1847, 0.2186, 0.5029], ["O", 0.0617, 0.2675, 0.6403], ["O", 0.2702, 0.7442, 0.7314], ["N", 0.2877, 0.1739, 0.5326], ["O", 0.5534, 0.4709, 0.7584], ["O", 0.3656, 0.9783, 0.5004], ["O", 0.8437, 0.9653, 0.9505], ["N", 0.3942, 0.1792, 0.7009], ["O", 0.3182, 0.5601, 0.9467], ["O", 0.0591, 0.3428, 0.8299], ["O", 0.8469, 0.4544, 0.4424], ["O", 0.7354, 0.2402, 0.7812], ["O", 0.7896, 0.7683, 0.9325], ["O", 0.0105, 0.4977, 0.5185], ["O", 0.3981, 0.6454, 0.8861], ["N", 0.8249, 0.7282, 0.6425], ["O", 0.0657, 0.1593, 0.5015], ["Si", 0.8657, 0.5952, 0.8134], ["Si", 0.5328, 0.3646, 0.5789], ["Si", 0.9467, 0.9829, 0.7986], ["O", 0.5721, 0.2604, 0.7285], ["Si", 0.3332, 0.3031, 0.6932], ["O", 0.6498, 0.3516, 0.5549], ["O", 0.9619, 0.6478, 0.5877], ["Si", 0.7936, 0.5425, 0.4718], ["O", 0.2382, 0.2163, 0.4623], ["Si", 0.2809, 0.2996, 0.5571], ["Si", 0.3443, 0.8452, 0.4969], ["N", 0.092, 0.6069, 0.4581], ["O", 0.2271, 0.1613, 0.9726], ["O", 0.3736, 0.8992, 0.8795], ["O", 0.9649, 0.8401, 0.5847], ["O", 0.5214, 0.5714, 0.8291], ["O", 0.7965, 0.902, 0.4511], ["N", 0.1907, 0.2879, 0.7008], ["Si", 0.2686, 0.3902, 0.8127], ["Si", 0.353, 0.6748, 0.928], ["O", 0.3809, 0.3609, 0.6563], ["O", 0.6695, 0.4168, 0.8638], ["O", 0.2143, 0.1186, 0.6597], ["O", 0.0181, 0.4755, 0.8847], ["O", 0.8441, 0.8347, 0.0023], ["O", 0.1376, 0.5032, 0.7188], ["O", 0.2292, 0.3255, 0.5976], ["Si", 0.707, 0.9699, 0.698], ["Si", 0.1252, 0.5557, 0.6777], ["Si", 0.5519, 0.7903, 0.7028], ["Si", 0.099, 0.0148, 0.7246], ["Si", 0.7147, 0.5422, 0.8684], ["Si", 0.4723, 0.6086, 0.5867], ["O", 0.6783, 0.6145, 0.9668], ["O", 0.3596, 0.6726, 0.598], ["N", 0.8207, 0.5703, 0.9011], ["O", 0.2673, 0.8347, 0.4616], ["O", 0.1194, 0.685, 0.6844], ["Si", 0.5178, 0.1415, 0.7203], ["O", 0.5766, 0.8761, 0.5657], ["Si", 0.9549, 0.5921, 0.886], ["O", 0.4575, 0.7765, 0.4911], ["Si", 0.0806, 0.023, 0.8699], ["Si", 0.6432, 0.7596, 0.5638], ["N", 0.4757, 0.8423, 0.7405], ["O", 0.139, 0.1332, 0.8571]]}, "structure_after_r2scan": {"lattice_angstrom": [[12.219, 0.0, 0.0], [0.0, 12.219, 0.0], [0.0, 0.0, 35.985]], "sites_fractional": [["In", 0.9868, 0.0596, 0.4364], ["In", 0.2346, 0.2318, 0.4162], ["In", 0.9951, 0.502, 0.4206], ["In", 0.1821, 0.7169, 0.431], ["In", 0.5368, 0.0128, 0.4148], ["In", 0.7827, 0.2685, 0.4298], ["In", 0.5332, 0.5341, 0.4227], ["In", 0.7609, 0.7516, 0.4282], ["As", 0.1213, 0.3752, 0.3801], ["As", 0.3804, 0.1198, 0.3808], ["As", 0.1054, 0.8876, 0.39], ["As", 0.3626, 0.632, 0.3881], ["As", 0.6307, 0.3744, 0.3865], ["As", 0.8674, 0.1304, 0.3796], ["As", 0.6265, 0.8546, 0.3794], ["As", 0.8796, 0.6379, 0.3791], ["In", 0.9964, 0.2458, 0.3378], ["In", 0.2393, 0.9873, 0.3419], ["In", 0.0072, 0.7633, 0.3397], ["In", 0.2576, 0.5052, 0.3404], ["In", 0.5056, 0.2572, 0.3401], ["In", 0.7476, 0.9946, 0.3392], ["In", 0.4863, 0.7405, 0.3394], ["In", 0.7507, 0.5024, 0.3411], ["As", 0.125, 0.125, 0.2971], ["As", 0.375, 0.375, 0.2971], ["As", 0.125, 0.625, 0.2971], ["As", 0.375, 0.875, 0.2971], ["As", 0.625, 0.125, 0.2971], ["As", 0.875, 0.375, 0.2971], ["As", 0.625, 0.625, 0.2971], ["As", 0.875, 0.875, 0.2971], ["In", 0.0, 0.0, 0.2547], ["In", 0.25, 0.25, 0.2547], ["In", 0.0, 0.5, 0.2547], ["In", 0.25, 0.75, 0.2547], ["In", 0.5, 0.0, 0.2547], ["In", 0.75, 0.25, 0.2547], ["In", 0.5, 0.5, 0.2547], ["In", 0.75, 0.75, 0.2547], ["As", 0.125, 0.375, 0.2122], ["As", 0.375, 0.125, 0.2122], ["As", 0.125, 0.875, 0.2122], ["As", 0.375, 0.625, 0.2122], ["As", 0.625, 0.375, 0.2122], ["As", 0.875, 0.125, 0.2122], ["As", 0.625, 0.875, 0.2122], ["As", 0.875, 0.625, 0.2122], ["In", 0.0, 0.25, 0.1698], ["In", 0.25, 0.0, 0.1698], ["In", 0.0, 0.75, 0.1698], ["In", 0.25, 0.5, 0.1698], ["In", 0.5, 0.25, 0.1698], ["In", 0.75, 0.0, 0.1698], ["In", 0.5, 0.75, 0.1698], ["In", 0.75, 0.5, 0.1698], ["As", 0.125, 0.125, 0.1273], ["As", 0.375, 0.375, 0.1273], ["As", 0.125, 0.625, 0.1273], ["As", 0.375, 0.875, 0.1273], ["As", 0.625, 0.125, 0.1273], ["As", 0.875, 0.375, 0.1273], ["As", 0.625, 0.625, 0.1273], ["As", 0.875, 0.875, 0.1273], ["In", 0.9925, 0.0089, 0.0845], ["In", 0.251, 0.2509, 0.0849], ["In", 0.0053, 0.4906, 0.084], ["In", 0.2602, 0.7461, 0.0854], ["In", 0.5054, 0.9891, 0.0858], ["In", 0.7587, 0.2469, 0.082], ["In", 0.4989, 0.4998, 0.0859], ["In", 0.7507, 0.7493, 0.0819], ["As", 0.1462, 0.3855, 0.0374], ["As", 0.3579, 0.098, 0.0483], ["As", 0.1308, 0.8791, 0.0479], ["As", 0.3908, 0.6306, 0.0412], ["As", 0.6185, 0.3739, 0.0429], ["As", 0.9007, 0.1429, 0.036], ["As", 0.624, 0.8734, 0.0376], ["As", 0.8715, 0.6053, 0.0433], ["In", 0.081, 0.2483, 0.9861], ["In", 0.2403, 0.9831, 0.9968], ["In", 0.0025, 0.7477, 0.0127], ["In", 0.2425, 0.5438, 0.9964], ["In", 0.5011, 0.2139, 0.016], ["In", 0.7601, 0.0118, 0.003], ["In", 0.5384, 0.7171, 0.9927], ["In", 0.7499, 0.4841, 0.9976], ["Si", 0.9133, 0.7522, 0.7532], ["N", 0.7779, 0.0136, 0.7306], ["O", 0.554, 0.6732, 0.5918], ["O", 0.6798, 0.2582, 0.4901], ["O", 0.733, 0.5993, 0.8282], ["N", 0.8655, 0.8582, 0.7805], ["O", 0.9742, 0.042, 0.8976], ["O", 0.1456, 0.7579, 0.5869], ["O", 0.9922, 0.2837, 0.9416], ["N", 0.3076, 0.9816, 0.9448], ["O", 0.2855, 0.7889, 0.535], ["N", 0.6729, 0.8181, 0.705], ["O", 0.0328, 0.6622, 0.9077], ["O", 0.8448, 0.2079, 0.7165], ["N", 0.8108, 0.0398, 0.8057], ["O", 0.4473, 0.7394, 0.9475], ["O", 0.6296, 0.919, 0.7789], ["O", 0.1164, 0.6461, 0.978], ["Si", 0.6086, 0.1408, 0.4889], ["Si", 0.872, 0.8326, 0.9575], ["O", 0.7643, 0.0028, 0.8846], ["Si", 0.4645, 0.8916, 0.8481], ["O", 0.7216, 0.3846, 0.7277], ["Si", 0.2268, 0.2117, 0.8682], ["Si", 0.3824, 0.0811, 0.5182], ["O", 0.9136, 0.333, 0.7655], ["N", 0.6774, 0.1805, 0.855], ["O", 0.8719, 0.6261, 0.4813], ["N", 0.5735, 0.0349, 0.6902], ["O", 0.3956, 0.3238, 0.5517], ["O", 0.3274, 0.3914, 0.7227], ["O", 0.4325, 0.0497, 0.5575], ["O", 0.1033, 0.8816, 0.7066], ["Si", 0.9006, 0.0881, 0.7229], ["N", 0.1393, 0.3206, 0.5215], ["O", 0.2147, 0.0432, 0.7276], ["Si", 0.1047, 0.4029, 0.8627], ["Si", 0.0024, 0.6099, 0.4964], ["O", 0.203, 0.4676, 0.8412], ["O", 0.1552, 0.9327, 0.8885], ["Si", 0.4833, 0.3867, 0.6419], ["Si", 0.4836, 0.9638, 0.6612], ["Si", 0.0063, 0.3724, 0.5363], ["O", 0.4223, 0.9173, 0.8064], ["Si", 0.4856, 0.6442, 0.5045], ["N", 0.8715, 0.2942, 0.5259], ["O", 0.0473, 0.7347, 0.7525], ["Si", 0.9291, 0.343, 0.8101], ["O", 0.0385, 0.706, 0.5247], ["O", 0.9413, 0.6399, 0.8429], ["Si", 0.8613, 0.2841, 0.9388], ["O", 0.733, 0.4651, 0.5051], ["Si", 0.588, 0.3823, 0.7233], ["Si", 0.798, 0.2924, 0.7469], ["Si", 0.276, 0.7719, 0.5795], ["O", 0.0179, 0.9575, 0.8316], ["O", 0.669, 0.0454, 0.5135], ["O", 0.012, 0.3815, 0.5805], ["Si", 0.4562, 0.9441, 0.5833], ["Si", 0.2682, 0.8953, 0.9091], ["O", 0.478, 0.1513, 0.495], ["Si", 0.6446, 0.0559, 0.8755], ["Si", 0.1937, 0.3861, 0.7304], ["N", 0.2351, 0.7636, 0.9258], ["O", 0.8084, 0.3485, 0.9733], ["O", 0.627, 0.1408, 0.9827], ["O", 0.3978, 0.6267, 0.771], ["N", 0.3196, 0.16, 0.8956], ["N", 0.1227, 0.4784, 0.6373], ["Si", 0.3877, 0.7141, 0.7376], ["O", 0.4842, 0.061, 0.7565], ["Si", 0.8477, 0.7402, 0.5977], ["N", 0.8664, 0.0584, 0.4817], ["O", 0.507, 0.8341, 0.6609], ["N", 0.6189, 0.6204, 0.8914], ["O", 0.5205, 0.7728, 0.8483], ["O", 0.8685, 0.6376, 0.7715], ["Si", 0.7562, 0.9497, 0.7729], ["O", 0.8707, 0.458, 0.8181], ["O", 0.1592, 0.312, 0.8891], ["O", 0.5022, 0.005, 0.6196], ["O", 0.4684, 0.6673, 0.7036], ["O", 0.7437, 0.7585, 0.569], ["Si", 0.0241, 0.7355, 0.5694], ["N", 0.6546, 0.0875, 0.4471], ["O", 0.8724, 0.2399, 0.8306], ["Si", 0.1026, 0.7245, 0.9394], ["O", 0.8807, 0.7664, 0.7099], ["O", 0.5517, 0.4137, 0.6802], ["O", 0.5305, 0.2875, 0.6145], ["O", 0.3431, 0.8795, 0.5943], ["O", 0.9384, 0.2387, 0.457], ["Si", 0.5669, 0.1661, 0.9424], ["O", 0.6075, 0.2743, 0.9198], ["Si", 0.8536, 0.0451, 0.9142], ["Si", 0.7431, 0.0008, 0.477], ["O", 0.8104, 0.3228, 0.8994], ["Si", 0.1008, 0.1887, 0.6722], ["Si", 0.1026, 0.3632, 0.6136], ["O", 0.8224, 0.154, 0.9375], ["O", 0.5995, 0.6964, 0.5205], ["O", 0.4262, 0.5884, 0.5403], ["O", 0.7851, 0.9318, 0.6643], ["Si", 0.7317, 0.3425, 0.5228], ["Si", 0.131, 0.7565, 0.7181], ["Si", 0.4626, 0.5213, 0.7878], ["Si", 0.7208, 0.6484, 0.9237], ["Si", 0.507, 0.6495, 0.8634], ["N", 0.9921, 0.0326, 0.7574], ["O", 0.1805, 0.3786, 0.7743], ["O", 0.6909, 0.6002, 0.4459], ["O", 0.5838, 0.0641, 0.9157], ["Si", 0.2874, 0.0695, 0.6905], ["O", 0.2731, 0.2651, 0.8294], ["O", 0.4381, 0.177, 0.9578], ["O", 0.5648, 0.9779, 0.853], ["Si", 0.9147, 0.1817, 0.4985], ["O", 0.3784, 0.4273, 0.7994], ["Si", 0.7912, 0.7974, 0.6769], ["O", 0.4892, 0.5449, 0.4756], ["N", 0.4755, 0.4722, 0.6028], ["N", 0.0145, 0.0933, 0.6929], ["Si", 0.7683, 0.1688, 0.817], ["N", 0.0084, 0.8153, 0.9564], ["Si", 0.3161, 0.1236, 0.9384], ["O", 0.3578, 0.9686, 0.6755], ["Si", 0.6883, 0.2966, 0.8834], ["Si", 0.4981, 0.9336, 0.7697], ["Si", 0.1476, 0.1904, 0.5031], ["O", 0.0543, 0.2595, 0.6378], ["O", 0.2581, 0.7343, 0.7295], ["N", 0.2697, 0.1641, 0.5251], ["O", 0.5425, 0.4642, 0.7561], ["O", 0.3654, 0.9661, 0.4959], ["O", 0.8376, 0.9617, 0.9496], ["N", 0.382, 0.1691, 0.6997], ["O", 0.3178, 0.558, 0.9472], ["O", 0.0473, 0.3412, 0.8278], ["O", 0.842, 0.4401, 0.443], ["O", 0.726, 0.233, 0.7798], ["O", 0.7835, 0.7644, 0.932], ["O", 0.9919, 0.4897, 0.516], ["O", 0.3917, 0.6409, 0.8854], ["N", 0.8046, 0.7206, 0.6403], ["O", 0.0316, 0.1376, 0.5159], ["Si", 0.8566, 0.5886, 0.8125], ["Si", 0.5084, 0.3562, 0.5757], ["Si", 0.9363, 0.9731, 0.7969], ["O", 0.5594, 0.2515, 0.7278], ["Si", 0.3199, 0.292, 0.692], ["O", 0.6259, 0.3461, 0.5519], ["O", 0.9387, 0.6418, 0.5852], ["Si", 0.7826, 0.5314, 0.4701], ["O", 0.152, 0.1535, 0.4583], ["Si", 0.2618, 0.2902, 0.5505], ["Si", 0.3271, 0.8355, 0.4957], ["N", 0.0813, 0.6024, 0.4573], ["O", 0.221, 0.1573, 0.9719], ["O", 0.3671, 0.8943, 0.8784], ["O", 0.9402, 0.8336, 0.5819], ["O", 0.5132, 0.5663, 0.8275], ["O", 0.7449, 0.8753, 0.4653], ["N", 0.178, 0.2782, 0.7001], ["Si", 0.2599, 0.3844, 0.8108], ["Si", 0.3483, 0.6722, 0.9271], ["O", 0.3616, 0.3482, 0.654], ["O", 0.6628, 0.4122, 0.8627], ["O", 0.2034, 0.1103, 0.6583], ["O", 0.0137, 0.4713, 0.8845], ["O", 0.8397, 0.8326, 0.0015], ["O", 0.1294, 0.4953, 0.7158], ["O", 0.2141, 0.3158, 0.5915], ["Si", 0.6955, 0.962, 0.6967], ["Si", 0.1173, 0.5463, 0.6746], ["Si", 0.5397, 0.7826, 0.7013], ["Si", 0.0874, 0.006, 0.7226], ["Si", 0.7083, 0.5373, 0.8674], ["Si", 0.446, 0.5988, 0.5852], ["O", 0.6734, 0.6126, 0.9661], ["O", 0.3357, 0.6651, 0.5978], ["N", 0.8148, 0.5666, 0.9001], ["O", 0.2333, 0.8353, 0.4652], ["O", 0.1092, 0.6759, 0.6816], ["Si", 0.5057, 0.1326, 0.719], ["O", 0.5461, 0.8664, 0.5631], ["Si", 0.9494, 0.587, 0.8847], ["O", 0.4253, 0.7505, 0.4846], ["Si", 0.0725, 0.0153, 0.8679], ["Si", 0.6152, 0.7512, 0.5619], ["N", 0.4634, 0.834, 0.739], ["O", 0.1317, 0.1245, 0.8549]]}, "definitions": "The barrier for holes is the channel's valence edge less the insulator's, and that for electrons is the insulator's conduction edge less the channel's. By our own rule, the glass's valence edge passes over one filled level for every 20 anions, which in oxides usually puts it 0.2 to 0.7 eV under the highest, and with nitrogen can put it further. Its conduction edge passes over up to as many empty levels that are spread over fewer than ten atoms.", "run_times": ["r²SCAN and HSE06 on the channel's crystal in our DFT code (8 atoms): 52 s on 16 vCPUs (AMD EPYC).", "melt, quench and vibrations of the glass with PET-MAD, 6 runs (121 atoms): 1,526 to 1,768 s each on 4 vCPUs (Intel Xeon).", "r²SCAN relaxation of the glass in our DFT code, 6 runs (121 atoms): 119 to 493 s each on 16 vCPUs (AMD EPYC, Intel Xeon).", "levels of the glass in our DFT code, once with HSE06 and twice with dielectric-dependent PBE0, 6 runs (121 atoms): 172 to 542 s each on 16 vCPUs (AMD EPYC, Intel Xeon).", "melt and quench of the insulator on the channel with PET-MAD, 10 runs (279 atoms): 691 to 1,629 s each on 16 vCPUs (AMD EPYC, Intel Xeon).", "r²SCAN relaxation of the stack in our DFT code, 10 runs (279 atoms): 286 to 917 s each on 16 vCPUs (AMD EPYC, Intel Xeon)."]}